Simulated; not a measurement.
{"subject": "Diffusion of one Os adatom on Ru(0001)", "series": ["Adatoms on Ru(0001), in which the adatom changes", "Os adatoms on metals' close-packed faces, in which the substrate's metal changes"], "substrate": "The cell has Ru₆₄ and one adatom, in 10.79 × 10.79 Å at 60°, and is 21.9 Å high. It was cut from the hcp crystal (a = 2.697 Å in r²SCAN+rVV10, and r²SCAN+rVV10's c/a of 1.577), with close-packed rows along x, and its lowest 32 atoms are held. The clean slab was relaxed in each semilocal method, also from one random shake, which found nothing lower by over 0.02 eV. No other reconstruction was tried, whatever the real face does.", "method": {"r²SCAN+rVV10": "Plane-wave PAW in the DFT code, with a cutoff of 570 eV (the middle of a smooth one), 3 × 3 k-points centred on Γ, Gaussian smearing of 0.15 eV extrapolated to zero, and a dipole correction. Spin is collinear, with a free moment. Each site and saddle is converged to 0.03 eV/Å on DFT's own forces, and each saddle's DFT curvature along its path is negative or nearly zero, unless a doubt says otherwise. Forces had an SCF tolerance of 1e-6 eV an atom, which is looser than the default. Each energy had the default, and the program's search for lower electronic states.", "PBEsol": "Converged in the same way at its own lattice constant (-0.2%), with a cutoff of 420 eV. Its points began at r²SCAN+rVV10's, and it had no search of its own for other sites or paths.", "RPBE": "Converged in the same way at its own lattice constant (+1.4%), with a cutoff of 420 eV. Its points began at r²SCAN+rVV10's, and it had no search of its own for other sites or paths.", "search": "The learned potential PET-MAD-S v1.6.0 and then PET-OMAD-S v1.0.0, corrected to this case's 13 r²SCAN+rVV10 points, proposed the structures. From 6 unlike places it found 2 sites and traced 2 paths between sites, and 1 exchange with one surface atom, of which DFT followed the lowest if it came within about 0.6 eV of the hops. Every energy here is DFT's, but which sites a saddle joins, and the stability of each point in other directions, rest on that corrected potential. An exchange that DFT didn't follow can still end far below the adatom's lowest site.", "left_out": "The energies have no zero-point or thermal part, and no spin–orbit coupling. The cell is neutral, and the surface has no defects but those named."}, "known_errors": ["Against 87 measured barriers on flat faces, mostly of metals, r²SCAN+rVV10's median error is 26% (0.08 eV), more often too high than too low, which misses our mark of 20%. Between cases that share an adatom or a substrate and differ by over 0.1 eV, it has the right order in 169 of 186 pairs, with a mean error of 47% of the mean difference. The measurements have errors too, and those of different laboratories sometimes differ severalfold. On the 67 that all three have, the median errors are 25% in r²SCAN+rVV10, 26% in PBEsol and 19% in RPBE.", "Against 26 measured adsorption energies of metal atoms, nearly all on metals, r²SCAN+rVV10's median error is 26% (0.53 eV; always guessing the measured median gives 15%), and it binds too strongly in 21. That misses our mark of 10%.", "A harder search from other starts, begun on another potential, was made for 24 random cases of this sort. It changed none of 31 barriers by over 0.03 eV, and 2 more had a value in only one of the searches. Rearranged structures are only met by chance, and it met one over 0.1 eV below the usual search's lowest in 1 of those cases. In one its lowest site was 1.6 eV (20%) higher.", "In 15 random cases on flat metals, two more layers with a finer k-mesh and more vacuum changed barriers by a mean of 0.01 eV (2% of their mean size) and at most 0.03 eV, and adsorption energies by a mean of 0.04 eV (1% or less of their mean size) and at most 0.14 eV. In 1 case the larger cell gave no barrier. In one more the two cells' lowest sites were unlike structures, 2.8 eV apart.", "In 11 random cases on flat metals, a wider cell changed barriers by a mean of 0.01 eV (3% of their mean size) and at most 0.07 eV, and adsorption energies by a mean of 0.04 eV (1% of their mean size) and at most 0.11 eV. In one more the two cells' lowest sites were unlike structures, 1.1 eV apart."], "meanings": "An adsorption energy is from the clean slab and the free atom, and is negative where the atom binds. A barrier for hopping is the highest saddle on the lowest route that was found from the adatom's lowest site to a copy of it, less that site's energy. A structure counts as rearranged, and not as a site, if an atom of the slab has left its place, or if the adatom lies over 2 Å below where it would touch the slab from above (by covalent radii).", "energies_eV": {"barrier for hopping, in the easiest direction": {"r²SCAN+rVV10": 0.684, "PBEsol": 0.687, "RPBE": 0.65}, "adsorption energy": {"r²SCAN+rVV10": -6.435, "PBEsol": -7.297, "RPBE": -5.784}}, "agreement_between_methods": ["The barrier for hopping spans 0.037 eV among these 3 methods, or 5% of their mean size.", "The adsorption energy spans 1.513 eV among these 3 methods, or 23% of their mean size.", "They agree on the sign of each energy that more than one of them gives."], "rates_per_second": {"about": "At 25, 100, 250 and 400 °C, for crossing one copy of that saddle from the site that its barrier counts from, by transition-state theory with no tunnelling or recrossing. Every method takes r²SCAN+rVV10's prefactors, which treat the adatom alone, on a held slab, as a quantum harmonic oscillator. The prefactors haven't been checked against measurements, and an error of 0.1 eV in a barrier changes a rate 49-fold at 25 °C and 5.6-fold at 400 °C.", "hopping, in the easiest direction": {"prefactor": "3.6e12, 3.6e12, 3.5e12, 3.5e12 (from vibrations of 3.1, 3.1 and 5.3 THz at the site, and 3.3 and 4.4 THz across the saddle)", "r²SCAN+rVV10": "9.8e0, 2.1e3, 9.1e5, 2.7e7", "PBEsol": "8.7e0, 1.9e3, 8.5e5, 2.5e7", "RPBE": "3.7e1, 5.9e3, 1.9e6, 4.8e7", "fastest_over_slowest": "4.2, 3.2, 2.3, 1.9"}}, "routes_in_r²SCAN+rVV10": {"barrier for hopping, in the easiest direction": "Routes of this height span the whole plane. On the corrected potential one of them has 2 moves, of 1.6 and 1.6 Å, and advances by (2.7, 0.0) Å."}, "sites_and_saddles_in_r²SCAN+rVV10": {"lowest site": {"place": "an hcp hollow (above an atom of the second layer)", "nearest_neighbours_A": "3 Ru at 2.34", "height_over_the_clean_slab's_outermost_atom_A": 1.69, "most_displaced_atom_of_the_slab": "Ru, by 0.18 Å", "adatom's_Bader_charge_e": -0.16, "adatom's_Hirshfeld_moment_muB": 0.0, "change_in_the_work_function_eV": -0.41, "atoms_around_the_adatom_A": "Os 0.00 0.00 0.00; Ru 0.00 1.71 -1.60; Ru 1.48 -0.85 -1.60; Ru -1.48 -0.85 -1.60; Ru -2.72 1.57 -1.69; Ru 2.72 1.57 -1.69; Ru 0.00 -3.14 -1.69; Ru 0.00 0.00 -3.76"}, "saddle of the hop": {"energy_over_the_lowest_site_eV": 0.684, "place": "0.2 Å from a bridge", "nearest_neighbours_A": "2 Ru at 2.30, 1 Ru at 2.69", "height_over_the_clean_slab's_outermost_atom_A": 1.77, "most_displaced_atom_of_the_slab": "Ru, by 0.20 Å", "adatom's_Bader_charge_e": -0.16, "adatom's_Hirshfeld_moment_muB": 1.13, "cell's_moment_muB": 1.56, "change_in_the_work_function_eV": -0.37, "adatom's_rough_share_of_the_motion_along_the_path": 0.85, "atoms_around_the_adatom_A": "Os 0.00 0.00 0.00; Ru -1.53 0.19 -1.70; Ru 1.53 0.19 -1.70; Ru 0.00 -2.13 -1.65; Ru 0.00 2.56 -1.72; Ru -2.72 -2.13 -1.76; Ru 2.72 -2.13 -1.76; Ru 0.00 0.99 -3.83; Ru -2.71 2.57 -1.78; Ru 2.71 2.57 -1.78"}, "other site 1": {"energy_over_the_lowest_site_eV": 0.407, "place": "an fcc hollow (above no atom of the second layer)", "nearest_neighbours_A": "3 Ru at 2.33", "height_over_the_clean_slab's_outermost_atom_A": 1.68, "most_displaced_atom_of_the_slab": "Ru, by 0.22 Å", "adatom's_Bader_charge_e": -0.15, "adatom's_Hirshfeld_moment_muB": 0.0, "change_in_the_work_function_eV": -0.34, "atoms_around_the_adatom_A": "Os 0.00 0.00 0.00; Ru 0.00 -1.74 -1.55; Ru -1.50 0.87 -1.55; Ru 1.51 0.87 -1.55; Ru 2.72 -1.57 -1.67; Ru -2.72 -1.57 -1.67; Ru 0.00 3.14 -1.67; Ru 1.33 -0.77 -3.73; Ru -1.33 -0.77 -3.73; Ru 0.00 1.54 -3.73"}}, "clean_surface": {"work_function_eV": {"r²SCAN+rVV10": 5.15, "PBEsol": 5.18, "RPBE": 4.85}, "top_layer's_d_band_centre_from_the_Fermi_level_eV": {"r²SCAN+rVV10": {"Ru": -1.57}}}, "free_atom": {"moment_muB": {"r²SCAN+rVV10": 4.0, "PBEsol": 4.0, "RPBE": 4.0}}, "run_times": ["r²SCAN+rVV10 relaxation of a bulk metal in the DFT code (2 atoms): 12 s on 8 vCPUs (AMD EPYC).", "r²SCAN+rVV10 relaxation of a clean slab (64 atoms): 898 s on 16 vCPUs (AMD EPYC).", "search for sites and paths on the learned potential PET-MAD-S v1.6.0 (65 atoms): 79 s on 8 vCPUs (Intel Xeon).", "r²SCAN+rVV10 single points that steer the search in the DFT code, 2 runs (65 atoms): 23 to 28 s each on one H100.", "search for sites and paths on the learned potential PET-OMAD-S v1.0.0, corrected to the DFT points so far, 2 runs (65 atoms): 81 to 128 s each on 8 vCPUs (AMD EPYC, Intel Xeon).", "r²SCAN+rVV10 points that settle a minimum, and its search for lower states, in the DFT code, 2 runs (65 atoms): 62 to 96 s each on one H100.", "r²SCAN+rVV10 points that settle a saddle, and its search for lower states, in the DFT code (65 atoms): 69 s on one H100.", "r²SCAN+rVV10 single point of a clean slab, with the search for lower states, in the DFT code (64 atoms): 1,205 s on 16 vCPUs (AMD EPYC).", "r²SCAN+rVV10 states of a free atom in the DFT code (1 atoms): 363 s on 8 vCPUs (AMD EPYC).", "r²SCAN+rVV10 single points for the adatom's vibrations in the DFT code, 2 runs (65 atoms): 26 to 50 s each on one H100.", "PBEsol relaxation of a bulk metal in the DFT code (2 atoms): 8 s on 8 vCPUs (AMD EPYC).", "PBEsol relaxation of a clean slab, 2 runs (64 atoms): 13 to 207 s each on 16 vCPUs (AMD EPYC).", "PBEsol single point of a clean slab, with the search for lower states, in the DFT code (64 atoms): 151 s on 16 vCPUs (AMD EPYC).", "PBEsol states of a free atom in the DFT code (1 atoms): 23 s on 8 vCPUs (AMD EPYC).", "PBEsol points that settle a minimum, and its search for lower states, in the DFT code (65 atoms): 27 s on one H100.", "PBEsol points that settle a saddle, and its search for lower states, in the DFT code (65 atoms): 41 s on one H100.", "RPBE relaxation of a bulk metal in the DFT code (2 atoms): 8 s on 8 vCPUs (AMD EPYC).", "RPBE relaxation of a clean slab, 2 runs (64 atoms): 14 to 187 s each on 16 vCPUs (AMD EPYC).", "RPBE single point of a clean slab, with the search for lower states, in the DFT code (64 atoms): 196 s on 16 vCPUs (AMD EPYC).", "RPBE states of a free atom in the DFT code (1 atoms): 55 s on 8 vCPUs (AMD EPYC).", "RPBE points that settle a minimum, and its search for lower states, in the DFT code (65 atoms): 31 s on one H100.", "RPBE points that settle a saddle, and its search for lower states, in the DFT code (65 atoms): 38 s on one H100."]}